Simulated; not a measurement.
{"material": "amorphous SiO₂/largely crystalline HfO₂ with an oxide layer of 75% Yb and 25% Ti", "family": "dipole layers between amorphous silica and largely crystalline hafnia", "design": {"dopant": "Ti", "codopant": "Yb", "share": 75}, "added_cations_1e14_per_cm2": {"Ti": 1.81, "Yb": 5.44}, "method": "Learned potentials made this structure. NEP89 quenched the two films, and PET-MAD relaxed them, and then, with every mass set to 25 u, melted the middle of the stack at 5000 K, held it at 3200 K for 4.5 ps, cooled it to 1400 K in 9 ps and then to 100 K, and relaxed it. r²SCAN in VASP at 420 eV (PAW, Γ point, dipole correction) then relaxed it for up to 12 steps, towards 0.12 eV/Å. Atoms tagged 0 stayed where the potentials put them, and those tagged 2 moved as one body. A threshold shift is the vacuum step of a blank, which is the same stack with a layer of HfO₂, less this stack's. The learned potential is poor for open 4f shells, so it melted Lu in place of Yb, and only the DFT relaxation tells the two apart. There Yb is trivalent, with its 4f electrons held in the core, so their levels are left out of the gap. Our DFT code has no PAW file of Eu, Gd or Yb with 4f in the core, so VASP calculated these cells. The undoped ones are our DFT code's.", "check_against_measurements": "This method missed its check: for six elements, differences between mean shifts were 0.32 V off, where 0.25 was allowed and predicting no change gives 0.44. That supports a large change's direction, and not its size. The other quantities are unchecked. Measured with Ti alone, in other stacks: about +0.25 V for 1 nm of its oxide (Maeng et al., Applied Physics Letters 96, 082905, 2010). No measured shift was compared for Yb.", "limits": "There is no silicon channel, gate metal or fixed charge, and the layer was put at the interface by hand. The potentials have no explicit long-range electrostatics. PET-MAD's energies favour large dipoles more than r²SCAN's do, so it probably exaggerates differences between layers. The slab's free faces can set its gap. The melt's height is fixed by an assumed volume for each oxide, which the added thickness mostly repeats.", "note": "This is one small glass. Its step scatters from glass to glass by 0.6 to 1.2 V, depending on the layer, so only the mean of many is a prediction. A state's shares are of its weight inside VASP's PAW spheres, and another division would give other shares.", "zero_of_the_shifts": "The blank only adds HfO₂ to HfO₂, which should shift nothing, yet its vacuum step lies 0.26 ± 0.05 V from that of the stack with no layer, for an unknown cause. So the zero of these shifts is unsure by about that much, and those from the blank were mostly more negative than the measured ones. This layer's mean shift is negative from the blank and positive from the stack with no layer, so the calculation doesn't show which way it moves a threshold.", "threshold_shift_of_all_cells_V": {"mean": -0.137, "standard_error": 0.068, "cells": 126, "mean_from_the_stack_with_no_layer": 0.123}, "r2SCAN": {"vacuum_step_hafnia_less_silica_eV": -1.485, "slab_gap_eV": 3.268, "highest_filled_state_shares": {"O": 0.92, "Si": 0.0, "Hf": 0.0, "Yb": 0.07, "Ti": 0.01}, "lowest_empty_state_shares": {"O": 0.11, "Si": 0.01, "Hf": 0.0, "Yb": 0.04, "Ti": 0.84}, "threshold_shift_V": 0.711, "largest_force_left_eV_per_angstrom": 0.372, "dopants": {"Ti": {"effective_coordination_number": 4.76, "oxygen_bond_angstrom": 1.889, "share_of_its_oxygens_on_Si": 0.5, "share_of_its_oxygens_on_Hf": 0.4}, "Yb": {"effective_coordination_number": 4.94, "oxygen_bond_angstrom": 2.196, "share_of_its_oxygens_on_Si": 0.58, "share_of_its_oxygens_on_Hf": 0.42}}, "Si_O_Si_bridges": 39, "oxygens_on_one_Si": 18, "O_O_bonds": 0}, "structure_from_the_learned_potentials": {"cell_angstrom": [10.5, 10.5, 29.0], "elements": "O O O O O O Si O O O O Si O Si O O O O O O Si Si O O O Si O O Si Si O O Si O O O Si Si O O O Si O Si O Si O O O O O Si Si Si O O Si Si O Si O Si O Si O O O Si O O O Si O O O Hf O O O Hf Hf Hf O O O Hf Hf O O O O O O O O O O O Hf O O Hf O Hf O Hf O O Hf Hf O O Hf O O Hf Hf Hf O O O O O Hf Hf Hf O O O O O O Hf O O O Hf Hf O O Hf Hf O O Yb O O O Yb O O Yb Yb O O O O O Yb O Ti Yb Ti O O", "tags": "100011010110110101000100011010111101001101001011100110001101101100100010121122221211212212122221111112212112212121122112222121111212211211122212111111111111111111111", "positions_angstrom": [[0.147, 7.903, 16.536], [0.661, 9.747, 8.095], [6.392, 0.08, 5.83], [7.056, 6.276, 7.72], [10.07, 2.947, 11.465], [6.619, 4.436, 9.687], [3.548, 4.322, 8.342], [5.68, 9.923, 18.14], [1.014, 5.761, 5.472], [1.562, 9.414, 10.574], [5.673, 4.556, 18.603], [2.032, 4.522, 5.771], [2.973, 7.285, 11.175], [7.318, 8.654, 9.508], [0.21, 8.219, 5.977], [8.777, 1.997, 9.378], [8.786, 9.761, 6.82], [3.402, 5.267, 9.637], [6.623, 9.384, 8.244], [3.448, 2.837, 8.989], [7.683, 5.137, 8.651], [8.135, 10.129, 11.874], [4.848, 4.446, 7.373], [6.923, 8.059, 5.895], [3.56, 4.6, 5.119], [9.814, 6.897, 9.239], [4.994, 5.515, 11.61], [0.083, 6.417, 7.884], [1.522, 10.388, 9.309], [8.781, 2.547, 7.844], [3.132, 10.118, 14.45], [2.443, 5.06, 12.35], [1.504, 7.929, 11.146], [0.792, 8.05, 12.628], [0.452, 0.403, 5.717], [10.307, 4.542, 13.543], [10.4, 6.648, 6.274], [6.131, 1.59, 6.398], [0.48, 7.014, 10.326], [9.923, 9.495, 14.343], [1.228, 3.154, 5.322], [0.525, 6.479, 17.25], [7.602, 1.926, 6.957], [0.953, 1.858, 6.283], [8.898, 8.255, 9.172], [5.069, 4.354, 5.766], [8.81, 5.724, 9.657], [6.539, 7.461, 10.177], [6.1, 3.043, 11.907], [2.431, 1.623, 6.893], [10.278, 2.245, 7.337], [10.104, 3.037, 13.094], [9.913, 1.68, 10.499], [3.51, 1.493, 8.085], [5.62, 2.829, 5.446], [5.017, 1.381, 7.551], [9.818, 8.234, 13.344], [6.337, 4.538, 11.295], [8.871, 6.285, 5.787], [3.364, 5.677, 11.221], [0.801, 1.253, 9.804], [7.275, 6.494, 6.128], [9.642, 6.878, 14.124], [3.818, 8.655, 14.257], [2.263, 4.556, 7.383], [8.531, 4.134, 7.713], [9.458, 0.456, 11.492], [10.399, 9.663, 6.65], [6.222, 5.468, 5.374], [3.064, 0.186, 8.894], [5.651, 7.026, 18.158], [7.186, 9.444, 6.709], [0.566, 6.85, 20.334], [4.054, 10.306, 23.868], [2.284, 9.532, 18.205], [9.398, 7.924, 19.782], [9.291, 2.659, 21.867], [7.551, 7.866, 23.823], [7.556, 10.309, 23.871], [5.802, 3.907, 23.451], [6.092, 2.925, 19.728], [7.553, 1.248, 22.346], [8.527, 8.594, 12.375], [9.288, 9.367, 18.233], [4.052, 2.613, 23.818], [0.532, 0.198, 18.542], [4.057, 6.493, 22.345], [9.304, 0.129, 22.057], [1.978, 6.732, 18.117], [4.051, 5.056, 23.876], [0.505, 9.285, 20.014], [2.297, 2.653, 21.866], [0.557, 5.053, 23.881], [9.299, 7.907, 21.865], [5.806, 0.13, 22.054], [8.481, 2.908, 13.629], [6.449, 2.022, 17.997], [9.664, 6.312, 18.261], [2.117, 2.91, 19.742], [7.588, 6.768, 20.068], [0.541, 1.457, 20.291], [5.806, 9.158, 23.443], [5.8, 2.656, 21.863], [3.88, 5.761, 18.246], [7.552, 5.058, 23.88], [9.429, 2.841, 19.8], [0.174, 0.067, 16.497], [0.547, 2.611, 23.821], [9.301, 3.908, 23.455], [5.757, 8.338, 19.732], [5.805, 5.377, 22.061], [7.549, 1.54, 20.25], [7.554, 6.496, 22.351], [3.923, 6.706, 20.118], [4.198, 1.749, 20.035], [2.307, 9.155, 23.444], [0.558, 6.49, 22.348], [7.631, 0.258, 18.459], [7.746, 7.43, 16.808], [2.313, 7.902, 21.859], [7.546, 2.615, 23.824], [4.061, 7.864, 23.816], [9.305, 5.381, 22.068], [2.201, 8.117, 19.766], [4.053, 1.244, 22.343], [5.979, 6.946, 15.974], [0.496, 3.975, 19.548], [7.509, 9.315, 19.92], [4.927, 8.632, 15.576], [0.562, 7.861, 23.815], [4.514, 5.467, 16.321], [2.305, 5.375, 22.058], [9.304, 9.16, 23.448], [2.067, 1.541, 18.308], [4.275, 1.331, 16.789], [0.555, 10.302, 23.874], [7.569, 5.752, 18.209], [3.812, 0.358, 18.497], [3.23, 3.981, 18.542], [2.302, 0.127, 22.055], [0.553, 1.243, 22.348], [2.303, 3.907, 23.451], [7.431, 5.292, 12.2], [5.806, 7.906, 21.859], [1.379, 5.944, 14.087], [9.339, 1.488, 18.339], [7.245, 0.356, 13.016], [7.261, 9.905, 10.573], [1.166, 0.255, 14.666], [7.193, 4.851, 16.319], [0.552, 1.956, 13.759], [5.671, 0.139, 15.82], [8.308, 5.231, 14.234], [7.916, 4.081, 19.449], [0.806, 5.403, 16.12], [5.978, 2.181, 14.819], [4.809, 8.624, 12.991], [7.743, 10.306, 16.383], [6.225, 7.345, 12.234], [4.009, 9.307, 20.014], [9.368, 9.202, 16.316], [5.429, 3.417, 16.605], [6.876, 2.131, 13.281], [6.736, 6.719, 14.214], [2.84, 7.41, 14.444]]}, "structure_after_r2SCAN": {"cell_angstrom": [10.5, 10.5, 29.0], "elements": "O O O O O O Si O O O O Si O Si O O O O O O Si Si O O O Si O O Si Si O O Si O O O Si Si O O O Si O Si O Si O O O O O Si Si Si O O Si Si O Si O Si O Si O O O Si O O O Si O O O Hf O O O Hf Hf Hf O O O Hf Hf O O O O O O O O O O O Hf O O Hf O Hf O Hf O O Hf Hf O O Hf O O Hf Hf Hf O O O O O Hf Hf Hf O O O O O O Hf O O O Hf Hf O O Hf Hf O O Yb O O O Yb O O Yb Yb O O O O O Yb O Ti Yb Ti O O", "tags": "100011010110110101000100011010111101001101001011100110001101101100100010121122221211212212122221111112212112212121122112222121111212211211122212111111111111111111111", "positions_angstrom": [[0.58, 8.126, 16.55], [0.661, 9.747, 8.095], [6.392, 0.08, 5.83], [7.056, 6.276, 7.72], [10.266, 2.961, 11.496], [6.649, 4.392, 9.683], [3.548, 4.322, 8.342], [6.088, 10.162, 18.132], [1.014, 5.761, 5.472], [1.6, 9.401, 10.538], [6.121, 4.84, 18.702], [2.032, 4.522, 5.771], [3.043, 7.281, 11.122], [7.33, 8.65, 9.514], [0.21, 8.219, 5.977], [8.81, 2.06, 9.406], [8.786, 9.761, 6.82], [3.459, 5.253, 9.651], [6.623, 9.384, 8.244], [3.448, 2.837, 8.989], [7.683, 5.137, 8.651], [8.189, 10.107, 11.92], [4.848, 4.446, 7.373], [6.923, 8.059, 5.895], [3.56, 4.6, 5.119], [9.833, 6.897, 9.255], [5.101, 5.456, 11.617], [0.083, 6.417, 7.884], [1.526, 10.39, 9.296], [8.781, 2.547, 7.844], [3.63, 10.251, 14.546], [2.591, 5.121, 12.423], [1.577, 7.929, 11.129], [0.961, 8.174, 12.64], [0.452, 0.403, 5.717], [10.645, 4.358, 13.775], [10.4, 6.648, 6.274], [6.131, 1.59, 6.398], [0.482, 7.022, 10.375], [10.06, 9.437, 14.408], [1.228, 3.154, 5.322], [0.961, 6.738, 17.309], [7.602, 1.926, 6.957], [0.953, 1.858, 6.283], [8.915, 8.258, 9.17], [5.069, 4.354, 5.766], [8.82, 5.723, 9.658], [6.581, 7.425, 10.162], [6.231, 2.942, 11.905], [2.431, 1.623, 6.893], [10.278, 2.245, 7.337], [10.374, 2.918, 13.135], [9.957, 1.722, 10.514], [3.51, 1.493, 8.085], [5.62, 2.829, 5.446], [5.017, 1.381, 7.551], [9.977, 8.222, 13.355], [6.419, 4.445, 11.299], [8.871, 6.285, 5.787], [3.473, 5.685, 11.228], [0.814, 1.25, 9.791], [7.275, 6.494, 6.128], [9.925, 6.775, 14.004], [4.116, 8.696, 14.346], [2.263, 4.556, 7.383], [8.531, 4.134, 7.713], [9.441, 0.516, 11.498], [10.399, 9.663, 6.65], [6.222, 5.468, 5.374], [3.064, 0.186, 8.894], [6.246, 7.274, 18.134], [7.186, 9.444, 6.709], [1.036, 7.204, 20.351], [4.538, 10.688, 23.874], [2.791, 9.809, 18.188], [9.865, 8.263, 19.798], [9.774, 3.042, 21.873], [8.034, 8.248, 23.829], [8.04, 10.691, 23.877], [6.285, 4.289, 23.457], [6.563, 3.212, 19.78], [8.036, 1.631, 22.352], [8.68, 8.586, 12.393], [9.679, 9.644, 18.229], [4.535, 2.995, 23.824], [0.986, 0.469, 18.366], [4.54, 6.876, 22.351], [9.787, 0.511, 22.063], [2.441, 7.001, 18.154], [4.534, 5.439, 23.882], [0.965, 9.602, 19.904], [2.78, 3.035, 21.872], [1.04, 5.435, 23.886], [9.782, 8.289, 21.871], [6.289, 0.512, 22.06], [8.721, 2.85, 13.594], [6.876, 2.311, 18.054], [10.057, 6.627, 18.308], [2.566, 3.206, 19.736], [8.053, 7.09, 20.108], [1.004, 1.786, 20.305], [6.289, 9.54, 23.449], [6.283, 3.039, 21.869], [4.368, 6.041, 18.275], [8.035, 5.44, 23.886], [9.926, 3.087, 19.797], [0.625, 0.259, 16.427], [1.03, 2.993, 23.827], [9.784, 4.29, 23.461], [6.21, 8.636, 19.715], [6.288, 5.76, 22.067], [8.039, 1.858, 20.272], [8.037, 6.879, 22.357], [4.447, 7.062, 20.099], [4.665, 2.07, 20.081], [2.791, 9.537, 23.449], [1.041, 6.873, 22.354], [8.07, 0.563, 18.435], [8.279, 7.869, 16.569], [2.796, 8.284, 21.865], [8.029, 2.997, 23.829], [4.544, 8.246, 23.822], [9.788, 5.763, 22.074], [2.665, 8.442, 19.755], [4.537, 1.626, 22.349], [6.478, 7.06, 15.964], [0.954, 4.261, 19.513], [7.931, 9.633, 19.908], [5.325, 8.655, 15.576], [1.045, 8.244, 23.821], [4.968, 5.676, 16.377], [2.788, 5.757, 22.064], [9.788, 9.542, 23.454], [2.53, 1.811, 18.35], [4.721, 1.593, 16.852], [1.038, 10.684, 23.88], [8.022, 5.943, 18.347], [4.261, 0.646, 18.567], [3.706, 4.261, 18.525], [2.785, 0.509, 22.06], [1.036, 1.625, 22.354], [2.786, 4.289, 23.457], [7.538, 5.173, 12.208], [6.29, 8.288, 21.865], [1.598, 5.986, 14.189], [9.791, 1.755, 18.329], [7.322, 0.3, 13.121], [7.278, 9.85, 10.644], [1.496, 0.054, 14.584], [7.644, 5.179, 16.42], [0.77, 1.712, 13.644], [5.969, 0.244, 15.853], [8.583, 5.144, 14.188], [8.393, 4.357, 19.491], [1.176, 5.562, 16.259], [6.286, 2.374, 14.895], [4.973, 8.435, 13.004], [8.091, 10.621, 16.418], [6.419, 7.231, 12.225], [4.472, 9.631, 20.054], [9.561, 9.243, 16.346], [5.722, 3.556, 16.692], [7.074, 2.124, 13.312], [7.126, 6.741, 14.19], [2.934, 7.629, 14.582]]}, "run_times": ["melt and quench of 2 cells with the learned potential PET-MAD, 64 runs (165 atoms): 2,220 to 6,643 s each on 4 vCPUs (AMD EPYC, Intel Xeon).", "r²SCAN relaxation in VASP, 127 runs (165 atoms): 1,233 to 15,288 s each on 16 vCPUs (AMD EPYC, Intel Xeon).", "HSE06 single point in VASP, 4 runs (165 atoms): 1,239 to 1,842 s each on 16 vCPUs (AMD EPYC, Intel Xeon)."]}